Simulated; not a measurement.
{"title": "The residual resistivity of amorphous Ir80O20", "composition, at.%": {"Ir": 80.0, "O": 20.0}, "series": ["The residual resistivity of amorphous Ir–O"], "method": "The Kubo–Greenwood formula, summed by our own script on the levels and velocities of plane-wave PAW DFT in VASP 6.6.1, in r²SCAN, PBEsol and LDA, all on structures that PBEsol relaxed at 520 eV on 2×2×2 k-points. Each method has one self-consistent run on each cell, on 8 other inequivalent k-points, at 400 eV, with a Gaussian smearing of 0.1 eV and the PBE PAW datasets O and Ir. The runs have no spin, and no moments were tried. A periodic cell conducts perfectly by itself, so each one's conductivity, as a mean over directions, was summed with an added scattering rate η of 0.1 to 0.5 eV (a Lorentzian's half width), and fitted to 1/(ρ + aη) + cη. The result is the cells' mean ρ, and the extrapolation is our own. The atoms are at rest, so it leaves out phonons, as well as grain boundaries, surfaces, spin–orbit coupling and localisation beyond the cell.", "structures found by": "Three glasses of 140 atoms in a cube were quenched on the learned potential PET-MAD-XS, which has no spin, with every mass set to 40 u. Each random packing was held at 4200 K for 4 ps, cooled to 1260 K at a fixed volume, in 20 ps, and then further at zero pressure. The learned potential PET-MAD relaxed its atoms, and PBEsol then relaxed those and its volume. That is a far faster quench than any real one, and a deposited film may be less dense, differently ordered, partly crystalline or of several phases.", "our tests": "We haven't tested the size of the glass's cell, or the speed of its quench.", "lab check": "This method missed its lab check on glasses. r²SCAN (or PBEsol, for one with moments) was off by a factor of 1.5 on average, where our limit for passing is 1.35, against the measured resistivities of 14 amorphous alloys of transition metals with Si, Al or N. It was too low for 12 of them, and sevenfold too low for the richest in Si. It also put two of Ti with Si in the wrong order, among three pairs that differ only in composition. All were of two elements, only one had N, and none had Cu, Ru, Rh, Ir, B, C, O or two transition metals.", "doubts": ["Some of these results are doubtful; see the notes after them."], "results": {"r²SCAN": {"the residual resistivity, in µΩ·cm": 122, "the same from each cell alone, µΩ·cm": [122, 117, 127], "the same from η of 0.2 to 0.6 eV, µΩ·cm": 121, "states at the Fermi level, per eV and atom": 0.89}, "PBEsol": {"the residual resistivity, in µΩ·cm": 117, "the same from each cell alone, µΩ·cm": [117, 112, 123], "the same from η of 0.2 to 0.6 eV, µΩ·cm": 116, "states at the Fermi level, per eV and atom": 0.95}, "LDA": {"the residual resistivity, in µΩ·cm": 116, "the same from each cell alone, µΩ·cm": [116, 111, 122], "the same from η of 0.2 to 0.6 eV, µΩ·cm": 115, "states at the Fermi level, per eV and atom": 0.95}}, "the methods' range, as % of their mean": 5, "each element's rough share of the states at the Fermi level within the atoms' spheres, in r²SCAN, %": {"Ir": 94, "O": 5}, "the relaxed cells, in PBEsol": {"density, g/cm³": 18.5, "shortest and typical distance from an atom of the first element to the nearest of the second, Å": {"O–O": [2.28, 2.57], "O–Ir": [1.86, 1.98], "Ir–Ir": [2.48, 2.56]}}, "the first cell": {"vectors, Å": [[12.527, 0.0, 0.0], [0.0, 12.527, 0.0], [0.0, 0.0, 12.527]], "atoms, Å": [["O", 3.71, 6.8, 2.3], ["O", 5.32, 2.4, 1.78], ["O", 8.12, 8.04, 4.79], ["O", 1.39, 6.34, 0.52], ["O", 1.13, 6.46, 3.06], ["O", 7.29, 3.42, 0.04], ["O", 6.13, 9.83, 5.7], ["O", 12.52, 7.99, 5.78], ["O", 6.16, 7.31, 6.31], ["O", 6.7, 7.66, 8.96], ["O", 10.43, 8.95, 7.99], ["O", 0.16, 10.01, 7.58], ["O", 5.27, 5.82, 4.52], ["O", 0.75, 7.16, 8.36], ["O", 11.51, 5.08, 1.97], ["O", 7.42, 10.67, 8.37], ["O", 2.66, 0.52, 12.13], ["O", 3.17, 7.31, 4.74], ["O", 8.95, 10.68, 6.28], ["O", 8.92, 7.19, 7.3], ["O", 4.59, 3.25, 4.01], ["O", 8.42, 8.01, 10.55], ["O", 11.14, 10.19, 10.69], ["O", 9.17, 5.41, 11.22], ["O", 8.89, 5.59, 2.99], ["O", 8.07, 10.67, 10.75], ["O", 4.87, 0.38, 3.49], ["O", 10.99, 7.38, 10.47], ["Ir", 3.88, 9.96, 9.31], ["Ir", 10.81, 10.48, 6.89], ["Ir", 4.29, 7.55, 0.53], ["Ir", 11.22, 5.26, 7.34], ["Ir", 5.53, 5.7, 11.46], ["Ir", 3.55, 11.94, 2.31], ["Ir", 10.31, 5.16, 0.29], ["Ir", 0.24, 5.44, 11.65], ["Ir", 0.27, 1.86, 4.74], ["Ir", 2.76, 2.84, 4.91], ["Ir", 12.44, 1.61, 12.25], ["Ir", 2.72, 9.71, 0.97], ["Ir", 9.38, 2.42, 10.98], ["Ir", 12.18, 11.77, 4.83], ["Ir", 4.33, 3.33, 11.46], ["Ir", 10.01, 8.22, 4.17], ["Ir", 10.81, 7.72, 6.61], ["Ir", 1.87, 1.84, 2.5], ["Ir", 6.32, 2.49, 4.84], ["Ir", 2.21, 0.21, 4.55], ["Ir", 0.7, 1.28, 9.83], ["Ir", 10.64, 0.78, 9.4], ["Ir", 9.71, 10.95, 4.44], ["Ir", 2.63, 6.67, 7.82], ["Ir", 3.85, 12.15, 6.51], ["Ir", 5.9, 1.29, 11.09], ["Ir", 1.91, 10.43, 11.09], ["Ir", 1.68, 4.51, 3.23], ["Ir", 5.69, 11.91, 0.51], ["Ir", 3.15, 9.21, 6.98], ["Ir", 6.38, 0.39, 6.61], ["Ir", 3.96, 12.07, 10.94], ["Ir", 11.27, 7.52, 12.39], ["Ir", 3.38, 4.84, 9.53], ["Ir", 4.9, 8.36, 5.12], ["Ir", 6.48, 1.02, 2.44], ["Ir", 0.62, 5.21, 9.09], ["Ir", 11.46, 10.97, 2.39], ["Ir", 5.61, 4.22, 1.03], ["Ir", 11.21, 3.47, 3.33], ["Ir", 11.75, 6.95, 2.84], ["Ir", 3.96, 1.45, 0.73], ["Ir", 5.62, 10.48, 7.52], ["Ir", 4.75, 9.56, 2.76], ["Ir", 1.3, 12.19, 0.81], ["Ir", 3.93, 7.52, 10.38], ["Ir", 10.65, 5.62, 9.82], ["Ir", 10.46, 5.66, 4.89], ["Ir", 4.21, 5.04, 3.08], ["Ir", 5.55, 11.4, 4.61], ["Ir", 2.89, 5.66, 11.92], ["Ir", 6.75, 6.63, 1.06], ["Ir", 12.43, 9.08, 4.17], ["Ir", 3.19, 10.28, 4.71], ["Ir", 7.81, 0.24, 4.45], ["Ir", 8.41, 0.07, 10.45], ["Ir", 6.54, 8.02, 10.95], ["Ir", 9.28, 9.64, 2.17], ["Ir", 1.47, 11.15, 6.53], ["Ir", 4.51, 2.29, 6.8], ["Ir", 1.83, 1.31, 6.92], ["Ir", 2.95, 3.78, 1.13], ["Ir", 6.24, 11.06, 10.0], ["Ir", 0.28, 3.68, 1.16], ["Ir", 6.86, 5.57, 3.51], ["Ir", 11.89, 1.0, 2.21], ["Ir", 8.21, 4.41, 1.5], ["Ir", 8.55, 2.4, 2.98], ["Ir", 7.86, 1.26, 0.26], ["Ir", 2.41, 12.08, 8.86], ["Ir", 4.99, 0.51, 8.75], ["Ir", 5.48, 3.18, 9.14], ["Ir", 10.26, 0.27, 12.33], ["Ir", 8.45, 3.99, 4.97], ["Ir", 10.7, 3.18, 5.9], ["Ir", 8.75, 12.12, 7.77], ["Ir", 5.02, 7.79, 7.95], ["Ir", 6.25, 5.68, 8.92], ["Ir", 1.72, 3.3, 11.24], ["Ir", 9.86, 3.19, 8.53], ["Ir", 7.0, 8.22, 3.15], ["Ir", 2.75, 5.53, 5.42], ["Ir", 0.43, 4.36, 5.52], ["Ir", 11.76, 3.33, 10.37], ["Ir", 4.65, 9.77, 11.73], ["Ir", 7.63, 4.25, 10.53], ["Ir", 1.67, 8.54, 9.4], ["Ir", 8.67, 5.42, 8.18], ["Ir", 1.46, 7.97, 11.85], ["Ir", 8.24, 11.1, 0.19], ["Ir", 4.56, 4.98, 7.16], ["Ir", 9.29, 12.44, 2.24], ["Ir", 11.06, 0.71, 6.83], ["Ir", 8.76, 8.5, 12.33], ["Ir", 7.09, 10.95, 2.62], ["Ir", 12.4, 11.75, 8.5], ["Ir", 9.36, 7.16, 1.8], ["Ir", 10.77, 10.09, 0.05], ["Ir", 10.2, 2.63, 0.94], ["Ir", 0.23, 8.96, 1.45], ["Ir", 7.6, 1.84, 8.84], ["Ir", 10.32, 1.1, 4.38], ["Ir", 2.23, 3.88, 7.35], ["Ir", 6.46, 9.19, 0.83], ["Ir", 2.35, 8.19, 3.12], ["Ir", 12.28, 11.69, 11.08], ["Ir", 3.04, 2.18, 9.24], ["Ir", 1.39, 10.77, 2.97], ["Ir", 6.89, 3.91, 7.02], ["Ir", 8.53, 1.85, 6.39], ["Ir", 7.87, 6.29, 5.82], ["Ir", 12.42, 2.86, 7.85]]}, "notes_on_the_results": {"doubts": ["Its elements have begun to part, on the scale of the whole cell, so the value may depend on the cell's size."]}, "run_times": ["melting and quenching, on the learned potential PET-MAD-XS, 3 runs (140 atoms): 749 to 919 s each on 4 vCPUs (Intel Xeon).", "relaxations with the learned potential PET-MAD, and not DFT, 3 runs (140 atoms): 23 to 28 s each on 4 vCPUs (Intel Xeon).", "PBEsol relaxation, in VASP, 7 runs (140 atoms): 479 to 4,462 s each on 32 vCPUs (AMD EPYC, Intel Xeon).", "r²SCAN single point with optical matrix elements, in VASP, 3 runs (140 atoms): 2,242 to 2,917 s each on 32 vCPUs (AMD EPYC).", "PBEsol single point with optical matrix elements, in VASP, 3 runs (140 atoms): 1,575 to 2,245 s each on 32 vCPUs (AMD EPYC).", "LDA single point with optical matrix elements, in VASP, 3 runs (140 atoms): 1,921 to 2,202 s each on 32 vCPUs (AMD EPYC, Intel Xeon)."]}